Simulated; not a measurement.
{"series": "addition to dangling bonds, as the face changes (reaction: N₂(g) → N₂*; crystal: 4H-SiC; cover of the other sites: H)", "what_changes": "the face", "about": "These values are gathered from the members' own records, and the series may have further members that aren't given here. A pair of members is compared in the methods that have both. The methods disagree on it if two put it in opposite orders, each by more than any stated margin, and it's otherwise too close to tell if one is within that margin. Signs are counted likewise. A percentage is null where the mean size is within the margin. Agreement between methods doesn't show that they're right.", "quantities": [{"quantity": "the barrier from the lowest earlier minimum on the surface to the saddle, in eV", "methods_and_checks": ["Plane-wave PAW DFT on slabs in the DFT code, with no zero-point terms. A learned potential proposed the structures, r²SCAN+rVV10 converged them, and any other method is a single point on those. This sort of step missed our check against measurements. Against the measured activation energy of acetylene's sticking on Si(001), with zero-point terms added and the lowest of our mechanisms, r²SCAN+rVV10 was 0.50 eV too low (311% of its size). On the same structures the error was 0.48 eV (302%) in HSE06-D3(BJ), 0.41 eV (255%) in rev-vdW-DF2, 0.01 eV (6%) in RPBE. An apparent activation energy of sticking is only a rough measure of the saddle's energy from the gas. RPBE has no dispersion term, so can put a state that dispersion binds, as it does a large adsorbed molecule, far too high. The methods' agreement is therefore also counted without it."], "members": [{"member": "(000-1) with bilayer steps, at two neighbouring atoms of a step's edge (bare Si and bare Si)", "note": "Its own record lists a doubt.", "r²SCAN+rVV10": 0.16, "HSE06-D3(BJ)": 0.23, "rev-vdW-DF2": 0.13, "RPBE": 0.31, "ωB97M-V": 0.36}, {"member": "(000-1), at two neighbouring top atoms (bare C and bare C)", "note": "Its own record lists a doubt.", "r²SCAN+rVV10": 0.63, "HSE06-D3(BJ)": 0.72, "rev-vdW-DF2": 0.43, "RPBE": 0.76, "ωB97M-V": 0.86}, {"member": "(0001) with bilayer steps, at two neighbouring atoms of a step's edge (bare C and bare C)", "note": "Its own record lists a doubt.", "r²SCAN+rVV10": 1.07, "HSE06-D3(BJ)": 1.09, "rev-vdW-DF2": 0.91, "RPBE": 1.29}, {"member": "(0001), at two neighbouring top atoms (bare Si and bare Si)", "note": "Its own record lists a doubt.", "r²SCAN+rVV10": 0.13, "HSE06-D3(BJ)": 0.13, "rev-vdW-DF2": 0.11, "RPBE": 0.22}], "agreement": {"margin": 0.03, "all methods but RPBE": {"on_each_member's_sign": {"agree": 4, "disagree": 0}, "on_each_pair's_order": {"agree": 5, "disagree": 0, "too_close_to_tell": 1}}, "all methods": {"on_each_member's_sign": {"agree": 4, "disagree": 0}, "on_each_pair's_order": {"agree": 5, "disagree": 0, "too_close_to_tell": 1}}, "HSE06-D3(BJ) against r²SCAN+rVV10": {"on_each_member's_sign": {"agree": 4, "disagree": 0}, "on_each_pair's_order": {"agree": 5, "disagree": 0, "too_close_to_tell": 1}, "mean_difference": 0.045, "mean_absolute_difference_as_percent_of_the_mean_size": 9.0, "mean_absolute_difference_in_changes_between_members_as_percent_of_their_mean_size": 9.7}, "rev-vdW-DF2 against r²SCAN+rVV10": {"on_each_member's_sign": {"agree": 4, "disagree": 0}, "on_each_pair's_order": {"agree": 5, "disagree": 0, "too_close_to_tell": 1}, "mean_difference": -0.103, "mean_absolute_difference_as_percent_of_the_mean_size": 20.6, "mean_absolute_difference_in_changes_between_members_as_percent_of_their_mean_size": 20.4}, "ωB97M-V against r²SCAN+rVV10": {"on_each_member's_sign": {"agree": 2, "disagree": 0}, "on_each_pair's_order": {"agree": 1, "disagree": 0}, "mean_difference": 0.215, "mean_absolute_difference_as_percent_of_the_mean_size": 54.4, "mean_absolute_difference_in_changes_between_members_as_percent_of_their_mean_size": 6.4}, "RPBE against r²SCAN+rVV10": {"on_each_member's_sign": {"agree": 4, "disagree": 0}, "on_each_pair's_order": {"agree": 5, "disagree": 0, "too_close_to_tell": 1}, "mean_difference": 0.147, "mean_absolute_difference_as_percent_of_the_mean_size": 29.6, "mean_absolute_difference_in_changes_between_members_as_percent_of_their_mean_size": 12.5}}}, {"quantity": "the largest rise on the whole way from the reactants to the products, any desorption included, in eV", "methods_and_checks": ["Plane-wave PAW DFT on slabs in the DFT code, with no zero-point terms. A learned potential proposed the structures, r²SCAN+rVV10 converged them, and any other method is a single point on those. This sort of step missed our check against measurements. Against the measured activation energy of acetylene's sticking on Si(001), with zero-point terms added and the lowest of our mechanisms, r²SCAN+rVV10 was 0.50 eV too low (311% of its size). On the same structures the error was 0.48 eV (302%) in HSE06-D3(BJ), 0.41 eV (255%) in rev-vdW-DF2, 0.01 eV (6%) in RPBE. An apparent activation energy of sticking is only a rough measure of the saddle's energy from the gas. RPBE has no dispersion term, so can put a state that dispersion binds, as it does a large adsorbed molecule, far too high. The methods' agreement is therefore also counted without it."], "members": [{"member": "(000-1) with bilayer steps, at two neighbouring atoms of a step's edge (bare Si and bare Si)", "note": "Its own record lists a doubt.", "r²SCAN+rVV10": 0.16, "HSE06-D3(BJ)": 0.23, "rev-vdW-DF2": 0.13, "RPBE": 0.35, "ωB97M-V": 0.36}, {"member": "(000-1), at two neighbouring top atoms (bare C and bare C)", "note": "Its own record lists a doubt.", "r²SCAN+rVV10": 0.63, "HSE06-D3(BJ)": 0.72, "rev-vdW-DF2": 0.43, "RPBE": 0.84, "ωB97M-V": 0.86}, {"member": "(0001) with bilayer steps, at two neighbouring atoms of a step's edge (bare C and bare C)", "note": "Its own record lists a doubt.", "r²SCAN+rVV10": 1.07, "HSE06-D3(BJ)": 1.09, "rev-vdW-DF2": 0.91, "RPBE": 1.35}, {"member": "(0001), at two neighbouring top atoms (bare Si and bare Si)", "note": "Its own record lists a doubt.", "r²SCAN+rVV10": 0.13, "HSE06-D3(BJ)": 0.13, "rev-vdW-DF2": 0.19, "RPBE": 0.26}], "agreement": {"margin": 0.03, "all methods but RPBE": {"on_each_member's_sign": {"agree": 4, "disagree": 0}, "on_each_pair's_order": {"agree": 5, "disagree": 1}}, "all methods": {"on_each_member's_sign": {"agree": 4, "disagree": 0}, "on_each_pair's_order": {"agree": 5, "disagree": 1}}, "HSE06-D3(BJ) against r²SCAN+rVV10": {"on_each_member's_sign": {"agree": 4, "disagree": 0}, "on_each_pair's_order": {"agree": 5, "disagree": 0, "too_close_to_tell": 1}, "mean_difference": 0.045, "mean_absolute_difference_as_percent_of_the_mean_size": 9.0, "mean_absolute_difference_in_changes_between_members_as_percent_of_their_mean_size": 9.7}, "rev-vdW-DF2 against r²SCAN+rVV10": {"on_each_member's_sign": {"agree": 4, "disagree": 0}, "on_each_pair's_order": {"agree": 5, "disagree": 0, "too_close_to_tell": 1}, "mean_difference": -0.0825, "mean_absolute_difference_as_percent_of_the_mean_size": 22.6, "mean_absolute_difference_in_changes_between_members_as_percent_of_their_mean_size": 27.7}, "ωB97M-V against r²SCAN+rVV10": {"on_each_member's_sign": {"agree": 2, "disagree": 0}, "on_each_pair's_order": {"agree": 1, "disagree": 0}, "mean_difference": 0.215, "mean_absolute_difference_as_percent_of_the_mean_size": 54.4, "mean_absolute_difference_in_changes_between_members_as_percent_of_their_mean_size": 6.4}, "RPBE against r²SCAN+rVV10": {"on_each_member's_sign": {"agree": 4, "disagree": 0}, "on_each_pair's_order": {"agree": 5, "disagree": 0, "too_close_to_tell": 1}, "mean_difference": 0.202, "mean_absolute_difference_as_percent_of_the_mean_size": 40.7, "mean_absolute_difference_in_changes_between_members_as_percent_of_their_mean_size": 14.3}}}, {"quantity": "the saddle's energy from the gas, in eV", "methods_and_checks": ["Plane-wave PAW DFT on slabs in the DFT code, with no zero-point terms. A learned potential proposed the structures, r²SCAN+rVV10 converged them, and any other method is a single point on those. This sort of step missed our check against measurements. Against the measured activation energy of acetylene's sticking on Si(001), with zero-point terms added and the lowest of our mechanisms, r²SCAN+rVV10 was 0.50 eV too low (311% of its size). On the same structures the error was 0.48 eV (302%) in HSE06-D3(BJ), 0.41 eV (255%) in rev-vdW-DF2, 0.01 eV (6%) in RPBE. An apparent activation energy of sticking is only a rough measure of the saddle's energy from the gas. RPBE has no dispersion term, so can put a state that dispersion binds, as it does a large adsorbed molecule, far too high. The methods' agreement is therefore also counted without it."], "members": [{"member": "(000-1) with bilayer steps, at two neighbouring atoms of a step's edge (bare Si and bare Si)", "note": "Its own record lists a doubt. The program warned of one of its states in RPBE.", "r²SCAN+rVV10": 0.04, "HSE06-D3(BJ)": 0.08, "rev-vdW-DF2": 0.0, "RPBE": 0.35, "ωB97M-V": 0.24}, {"member": "(000-1), at two neighbouring top atoms (bare C and bare C)", "note": "Its own record lists a doubt.", "r²SCAN+rVV10": 0.51, "HSE06-D3(BJ)": 0.57, "rev-vdW-DF2": 0.32, "RPBE": 0.84, "ωB97M-V": 0.73}, {"member": "(0001) with bilayer steps, at two neighbouring atoms of a step's edge (bare C and bare C)", "note": "Its own record lists a doubt.", "r²SCAN+rVV10": 0.95, "HSE06-D3(BJ)": 0.93, "rev-vdW-DF2": 0.79, "RPBE": 1.35}, {"member": "(0001), at two neighbouring top atoms (bare Si and bare Si)", "note": "Its own record lists a doubt.", "r²SCAN+rVV10": 0.01, "HSE06-D3(BJ)": 0.02, "rev-vdW-DF2": -0.17, "RPBE": 0.26}], "agreement": {"margin": 0.03, "all methods but RPBE": {"on_each_member's_sign": {"agree": 2, "disagree": 0, "too_close_to_tell": 2}, "on_each_pair's_order": {"agree": 5, "disagree": 0, "too_close_to_tell": 1}}, "all methods": {"on_each_member's_sign": {"agree": 2, "disagree": 1, "too_close_to_tell": 1}, "on_each_pair's_order": {"agree": 5, "disagree": 0, "too_close_to_tell": 1}}, "HSE06-D3(BJ) against r²SCAN+rVV10": {"on_each_member's_sign": {"agree": 3, "disagree": 0, "too_close_to_tell": 1}, "on_each_pair's_order": {"agree": 5, "disagree": 0, "too_close_to_tell": 1}, "mean_difference": 0.0225, "mean_absolute_difference_as_percent_of_the_mean_size": 8.6, "mean_absolute_difference_in_changes_between_members_as_percent_of_their_mean_size": 8.2}, "rev-vdW-DF2 against r²SCAN+rVV10": {"on_each_member's_sign": {"agree": 2, "disagree": 0, "too_close_to_tell": 2}, "on_each_pair's_order": {"agree": 5, "disagree": 0, "too_close_to_tell": 1}, "mean_difference": -0.142, "mean_absolute_difference_as_percent_of_the_mean_size": 37.7, "mean_absolute_difference_in_changes_between_members_as_percent_of_their_mean_size": 14.3}, "ωB97M-V against r²SCAN+rVV10": {"on_each_member's_sign": {"agree": 2, "disagree": 0}, "on_each_pair's_order": {"agree": 1, "disagree": 0}, "mean_difference": 0.21, "mean_absolute_difference_as_percent_of_the_mean_size": 76.4, "mean_absolute_difference_in_changes_between_members_as_percent_of_their_mean_size": 4.3}, "RPBE against r²SCAN+rVV10": {"on_each_member's_sign": {"agree": 3, "disagree": 0, "too_close_to_tell": 1}, "on_each_pair's_order": {"agree": 5, "disagree": 0, "too_close_to_tell": 1}, "mean_difference": 0.323, "mean_absolute_difference_as_percent_of_the_mean_size": 85.4, "mean_absolute_difference_in_changes_between_members_as_percent_of_their_mean_size": 14.3}}}, {"quantity": "the adsorption energy, in eV", "methods_and_checks": ["Plane-wave PAW DFT on slabs in the DFT code, with no zero-point terms. A learned potential proposed the structures, r²SCAN+rVV10 converged them, and any other method is a single point on those. This sort of step missed our check against measurements. Against the measured activation energy of acetylene's sticking on Si(001), with zero-point terms added and the lowest of our mechanisms, r²SCAN+rVV10 was 0.50 eV too low (311% of its size). On the same structures the error was 0.48 eV (302%) in HSE06-D3(BJ), 0.41 eV (255%) in rev-vdW-DF2, 0.01 eV (6%) in RPBE. An apparent activation energy of sticking is only a rough measure of the saddle's energy from the gas. RPBE has no dispersion term, so can put a state that dispersion binds, as it does a large adsorbed molecule, far too high. The methods' agreement is therefore also counted without it."], "members": [{"member": "(000-1) with bilayer steps, at two neighbouring atoms of a step's edge (bare Si and bare Si)", "note": "Its own record lists a doubt. The program warned of one of its states in RPBE.", "r²SCAN+rVV10": -0.12, "HSE06-D3(BJ)": -0.15, "rev-vdW-DF2": -0.12, "RPBE": 0.04, "ωB97M-V": -0.12}, {"member": "(000-1), at two neighbouring top atoms (bare C and bare C)", "note": "Its own record lists a doubt.", "r²SCAN+rVV10": -0.12, "HSE06-D3(BJ)": -0.15, "rev-vdW-DF2": -0.11, "RPBE": 0.08, "ωB97M-V": -0.13}, {"member": "(0001) with bilayer steps, at two neighbouring atoms of a step's edge (bare C and bare C)", "note": "Its own record lists a doubt.", "r²SCAN+rVV10": -0.12, "HSE06-D3(BJ)": -0.15, "rev-vdW-DF2": -0.12, "RPBE": 0.06}, {"member": "(0001), at two neighbouring top atoms (bare Si and bare Si)", "note": "Its own record lists a doubt.", "r²SCAN+rVV10": -0.08, "HSE06-D3(BJ)": -0.11, "rev-vdW-DF2": -0.09, "RPBE": 0.04}], "agreement": {"margin": 0.03, "all methods but RPBE": {"on_each_member's_sign": {"agree": 4, "disagree": 0}, "on_each_pair's_order": {"agree": 0, "disagree": 0, "too_close_to_tell": 6}}, "all methods": {"on_each_member's_sign": {"agree": 0, "disagree": 4}, "on_each_pair's_order": {"agree": 0, "disagree": 1, "too_close_to_tell": 5}}, "HSE06-D3(BJ) against r²SCAN+rVV10": {"on_each_member's_sign": {"agree": 4, "disagree": 0}, "on_each_pair's_order": {"agree": 3, "disagree": 0, "too_close_to_tell": 3}, "mean_difference": -0.03, "mean_absolute_difference_as_percent_of_the_mean_size": 27.3, "mean_absolute_difference_in_changes_between_members_as_percent_of_their_mean_size": null}, "rev-vdW-DF2 against r²SCAN+rVV10": {"on_each_member's_sign": {"agree": 4, "disagree": 0}, "on_each_pair's_order": {"agree": 0, "disagree": 0, "too_close_to_tell": 6}, "mean_difference": 0.0, "mean_absolute_difference_as_percent_of_the_mean_size": 4.5, "mean_absolute_difference_in_changes_between_members_as_percent_of_their_mean_size": null}, "ωB97M-V against r²SCAN+rVV10": {"on_each_member's_sign": {"agree": 2, "disagree": 0}, "on_each_pair's_order": {"agree": 0, "disagree": 0, "too_close_to_tell": 1}, "mean_difference": -0.005, "mean_absolute_difference_as_percent_of_the_mean_size": 4.2, "mean_absolute_difference_in_changes_between_members_as_percent_of_their_mean_size": null}, "RPBE against r²SCAN+rVV10": {"on_each_member's_sign": {"agree": 0, "disagree": 4}, "on_each_pair's_order": {"agree": 0, "disagree": 1, "too_close_to_tell": 5}, "mean_difference": 0.165, "mean_absolute_difference_as_percent_of_the_mean_size": 150.0, "mean_absolute_difference_in_changes_between_members_as_percent_of_their_mean_size": null}}}, {"quantity": "the reaction energy, in eV", "methods_and_checks": ["Plane-wave PAW DFT on slabs in the DFT code, with no zero-point terms. A learned potential proposed the structures, r²SCAN+rVV10 converged them, and any other method is a single point on those. This sort of step missed our check against measurements. Against the measured activation energy of acetylene's sticking on Si(001), with zero-point terms added and the lowest of our mechanisms, r²SCAN+rVV10 was 0.50 eV too low (311% of its size). On the same structures the error was 0.48 eV (302%) in HSE06-D3(BJ), 0.41 eV (255%) in rev-vdW-DF2, 0.01 eV (6%) in RPBE. An apparent activation energy of sticking is only a rough measure of the saddle's energy from the gas. RPBE has no dispersion term, so can put a state that dispersion binds, as it does a large adsorbed molecule, far too high. The methods' agreement is therefore also counted without it."], "members": [{"member": "(000-1) with bilayer steps, at two neighbouring atoms of a step's edge (bare Si and bare Si)", "note": "Its own record lists a doubt. The program warned of one of its states in RPBE.", "r²SCAN+rVV10": -0.5, "HSE06-D3(BJ)": -0.62, "rev-vdW-DF2": -0.66, "RPBE": -0.03, "ωB97M-V": -0.67}, {"member": "(000-1), at two neighbouring top atoms (bare C and bare C)", "note": "Its own record lists a doubt.", "r²SCAN+rVV10": 0.11, "HSE06-D3(BJ)": -0.02, "rev-vdW-DF2": -0.28, "RPBE": 0.36, "ωB97M-V": 0.09}, {"member": "(0001) with bilayer steps, at two neighbouring atoms of a step's edge (bare C and bare C)", "note": "Its own record lists a doubt.", "r²SCAN+rVV10": 0.69, "HSE06-D3(BJ)": 0.52, "rev-vdW-DF2": 0.27, "RPBE": 1.0}, {"member": "(0001), at two neighbouring top atoms (bare Si and bare Si)", "note": "Its own record lists a doubt.", "r²SCAN+rVV10": -0.63, "HSE06-D3(BJ)": -0.72, "rev-vdW-DF2": -0.8, "RPBE": -0.21}], "agreement": {"margin": 0.03, "all methods but RPBE": {"on_each_member's_sign": {"agree": 3, "disagree": 1}, "on_each_pair's_order": {"agree": 6, "disagree": 0}}, "all methods": {"on_each_member's_sign": {"agree": 2, "disagree": 1, "too_close_to_tell": 1}, "on_each_pair's_order": {"agree": 6, "disagree": 0}}, "HSE06-D3(BJ) against r²SCAN+rVV10": {"on_each_member's_sign": {"agree": 3, "disagree": 0, "too_close_to_tell": 1}, "on_each_pair's_order": {"agree": 6, "disagree": 0}, "mean_difference": -0.127, "mean_absolute_difference_as_percent_of_the_mean_size": 26.4, "mean_absolute_difference_in_changes_between_members_as_percent_of_their_mean_size": 5.5}, "rev-vdW-DF2 against r²SCAN+rVV10": {"on_each_member's_sign": {"agree": 3, "disagree": 1}, "on_each_pair's_order": {"agree": 6, "disagree": 0}, "mean_difference": -0.285, "mean_absolute_difference_as_percent_of_the_mean_size": 59.1, "mean_absolute_difference_in_changes_between_members_as_percent_of_their_mean_size": 21.9}, "ωB97M-V against r²SCAN+rVV10": {"on_each_member's_sign": {"agree": 2, "disagree": 0}, "on_each_pair's_order": {"agree": 1, "disagree": 0}, "mean_difference": -0.095, "mean_absolute_difference_as_percent_of_the_mean_size": 31.1, "mean_absolute_difference_in_changes_between_members_as_percent_of_their_mean_size": 24.6}, "RPBE against r²SCAN+rVV10": {"on_each_member's_sign": {"agree": 3, "disagree": 0, "too_close_to_tell": 1}, "on_each_pair's_order": {"agree": 6, "disagree": 0}, "mean_difference": 0.363, "mean_absolute_difference_as_percent_of_the_mean_size": 75.1, "mean_absolute_difference_in_changes_between_members_as_percent_of_their_mean_size": 16.8}}}]}